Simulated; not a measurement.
{"formula": "C10H6Cl6CuN2", "space_group": "C2/c", "property": "orbital make-up of the electronic states", "method": {"name": "r²SCAN+rVV10, with Löwdin's projections of the states", "program": "our DFT code", "known_error": "In our tests on 61 crystals, our DFT code and VASP agreed within 0.05 eV on a centre and 1 point on a share nine times in ten, but another choice of orbitals often changes a share by 10 to 60% of itself, and typically moves a centre by 0.1 eV, or by 0.3 for an early metal's d and 0.7 for a metal's p."}, "notes": ["Our DFT code projects the states on free atoms' orbitals, made orthogonal by Löwdin's method, and our own script averages over energy, so counts and shares are approximate.", "A shell's centre is the mean energy of the middle 80% of its filled states, over all its element's atoms, and its marks are the means around their 10% and 90% points. Its count includes its share of the bonds, so a formally empty shell has one too.", "Energies are from the valence-band top, and states are counted down to −12 eV. A shell may have gaps between its marks, so its centre is a mean and needn't be a level. Weight in a distant band can pull a mark far out, and the centre too.", "The shares of the highest filled and the lowest empty state are means over any states that are degenerate with them. Those within 0.3 eV can differ, since a flatter band nearby can outweigh that state.", "The rest of the states lies in shells that aren't named, such as most elements' outer s, or in no orbital, as between the atoms. Most metals' empty p shells aren't projected on, so their neighbours' counts and shares take in part of that weight.", "The remaining notes are on the crystal's structure and ground state.", "r²SCAN binds monovalent Cu in halides too weakly against divalent Cu and the metal, by 0.3 to 0.5 eV for each Cu atom in our tests against measurement. So it makes the real CuCl, CuBr and CuI unstable, and halides with less Cu too stable.", "Without a U, the gap in r²SCAN+rVV10 of a compound with moments on an open d shell can be several times too narrow.", "r²SCAN+rVV10 can choose the wrong magnetic order, or give one to a crystal that really has none."], "caution": "Some of these results are doubtful; see the notes after them.", "structure": {"cell": {"a": 7.9, "b": 12.452, "c": 14.493, "beta": 92.27}, "sites": [["Cu", "4e", 0, 0.2015, 0.25], ["C", "8f", 0.0008, 0.2504, 0.5755], ["C", "8f", 0.0562, 0.3144, 0.0774], ["C", "8f", 0.0662, 0.3289, 0.9829], ["C", "8f", 0.0778, 0.162, 0.5367], ["C", "8f", 0.0855, 0.1536, 0.4418], ["N", "8f", 0.0173, 0.2289, 0.3856], ["H", "8f", 0.0067, 0.2588, 0.8505], ["H", "8f", 0.1269, 0.3993, 0.9555], ["H", "8f", 0.1465, 0.0868, 0.4088], ["Cl", "8f", 0.1389, 0.4096, 0.1522], ["Cl", "8f", 0.1621, 0.0619, 0.6068], ["Cl", "8f", 0.235, 0.3591, 0.7572]], "relaxed_in": "r²SCAN+rVV10", "starting_structure": "a measured one from the Crystallography Open Database"}, "values": {"filled_shells": {"Cu 3d": {"electrons_per_atom": 9.3, "centre_eV": -2.13, "lower_mark_eV": -3.9, "upper_mark_eV": -0.5}, "C 2p": {"electrons_per_atom": 2.7, "centre_eV": -5.55, "lower_mark_eV": -10.2, "upper_mark_eV": -1.5}, "N 2p": {"electrons_per_atom": 3.5, "centre_eV": -5.38, "lower_mark_eV": -10.2, "upper_mark_eV": -1.9}, "H 1s": {"electrons_per_atom": 0.7, "centre_eV": -6.31, "lower_mark_eV": -10.5, "upper_mark_eV": -3.7}, "Cl 3p": {"electrons_per_atom": 5.2, "centre_eV": -2.58, "lower_mark_eV": -5.9, "upper_mark_eV": -0.7}}, "shares_within_0.3_eV_of_the_valence_band_top_percent": {"Cl 3p": 51, "Cu 3d": 30, "N 2p": 10, "C 2p": 4, "H 1s": 1, "the rest": 5}, "shares_within_0.3_eV_of_the_conduction_band_bottom_percent": {"Cu 3d": 52, "Cl 3p": 26, "N 2p": 11, "C 2p": 3, "H 1s": 1, "the rest": 7}, "shares_of_the_highest_filled_state_percent": {"Cl 3p": 48, "Cu 3d": 27, "N 2p": 14, "C 2p": 4, "H 1s": 1, "the rest": 6}, "shares_of_the_lowest_empty_state_percent": {"Cu 3d": 53, "Cl 3p": 25, "N 2p": 11, "C 2p": 3, "H 1s": 1, "the rest": 7}}, "ground_state": {"method": "r²SCAN+rVV10", "program": "our DFT code", "energy_above_hull_meV_per_atom": 234, "magnetic_order": "antiferromagnetic"}, "notes_on_the_results": {"notes": ["What a shell has below the lowest energy that is counted, as in the 2s bands of N, O and F, is left out, so its count can be short. That limit may run through a band here, so the marks and centres of C 2p, N 2p and H 1s may depend on it.", "The remaining notes are on the crystal's structure and ground state.", "Its volume ends 5% smaller than in the measured structure from which it began. The calculation leaves out thermal and zero-point expansion."]}, "run_times": {"this_property": ["Our DFT code, r²SCAN+rVV10 single point with density of states (100 atoms, 36 k-points, 160-point k-mesh for the density of states, spin-polarised): 24 min on 16 vCPUs (Intel Xeon)."]}}